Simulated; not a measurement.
{"formula": "Zn2Ti3O8", "space_group": "P4_332", "property": "point defect", "of": {"defect": "interstitial O"}, "method": {"name": "HSE06 supercell at one k-point, with the atoms held where r²SCAN left them after a search in PBEsol, and corrected for its size", "program": "VASP 6.6.1, with our DFT code for the band gap and the permittivities, and pydefect 0.10.1 for the correction", "known_error": "This sort of defect wasn't checked systematically, but donors' levels deeper than 0.1 eV were 0.3 eV from measured ones on average, and anion vacancies' 0.5 eV."}, "notes": ["Each charge's spin was chosen at a k-point that splits degenerate levels, and in PBEsol unless another came close there, so a higher one may be the true one. Only its likeliest places were calculated, so a lower one may have been missed. Only the nearest neighbours are listed, so longer bonds may be left out.", "The remaining notes are on the crystal's structure and ground state.", "In a wide-gap oxide of Ti, V, Nb, Ta, Mo or W, the gap in r²SCAN is typically 0 to 15% below the measured edge of absorption, by our tests."], "caution": "Some of these results are doubtful; see the notes after them.", "values": {"host_band_gap_eV": 4.42, "stable_charges": [3, 2, 1, 0, -2], "transition_levels": [{"charges": "+3/+2", "above_valence_band_eV": 0.89, "below_conduction_band_eV": 3.52}, {"charges": "+2/+1", "above_valence_band_eV": 1.04, "below_conduction_band_eV": 3.37}, {"charges": "+1/0", "above_valence_band_eV": 1.38, "below_conduction_band_eV": 3.03}, {"charges": "0/-2", "above_valence_band_eV": 3.04, "below_conduction_band_eV": 1.37}]}, "structure": {"cell": {"a": 8.375}, "sites": [["Zn", "8c", 0.2565, 0.2565, 0.2565], ["Ti", "12d", 0.125, 0.3628, 0.8872], ["O", "8c", 0.3916, 0.3916, 0.3916], ["O", "24e", 0.1071, 0.1397, 0.3911]], "relaxed_in": "r²SCAN", "starting_structure": "a calculated one from the Open Quantum Materials Database"}, "ground_state": {"method": "r²SCAN", "program": "our DFT code", "energy_above_hull_meV_per_atom": 0, "magnetic_order": "none"}, "notes_on_the_results": {"notes": ["Charges from +4 to −2 were calculated, in a supercell of 104 atoms whose images lie 11.8 Å apart. There, at one mean-value k-point, away from Γ, VASP relaxed 23 defect structures with PBEsol, and then, with r²SCAN, the best at each charge that the defect held. A relaxation stops, often at its first step in the second functional, once it is predicted to gain under 4 meV more in the first or 8 meV in the second, and that gain is counted. One that runs out of steps may have up to 50 meV left. The size correction (after Kumagai and Oba) uses a static permittivity of 23.", "VASP then ran HSE06 on seven of the defect's structures and on the perfect cell, with the atoms held. Those are the states that were stable in r²SCAN or might become so, and the hybrid hasn't tested any other charge. The valence-band top is the perfect cell's highest level, moved by r²SCAN's step from its k-point to the true top, and the gap of 4.4 eV is HSE06's by our DFT code.", "As the Fermi level rises through the gap, the defect's charge goes from +3 to +2, then +1, then 0, then −2. (+3/+2) lies 0.89 eV above the valence-band top and 3.52 eV below the conduction-band bottom. (+2/+1) lies 1.04 eV above the valence-band top and 3.37 eV below the conduction-band bottom. (+1/0) lies 1.38 eV above the valence-band top and 3.03 eV below the conduction-band bottom. (0/−2) lies 3.04 eV above the valence-band top and 1.37 eV below the conduction-band bottom. It takes more than one electron at once (negative U), and there the charge −1 lies 0.40 eV higher.", "Counting from the valence-band top, the study from r²SCAN's energies, in the same gap, has (+4/+3) at 0.18 eV; (+3/+2) at 0.92 eV; (+2/+1) at 0.92 eV; (+1/0) at 1.27 eV; (0/−2) at 2.91 eV.", "At a charge of −2, it has 3 Ti at 1.99 Å and 4 O at 2.26 to 2.41 Å. At a charge of 0, it has 1 O at 1.46 Å. At a charge of +1, with one unpaired electron and 84% of the atoms' spin on two O, it has 1 O at 1.35 Å. At a charge of +2, it has 2 O at 1.43 to 1.52 Å. At a charge of +3, with one unpaired electron and 50% of the atoms' spin on one O, it has 2 O at 1.38 Å.", "At a charge of +3, HSE06 leaves a force of 1.5 eV/Å, net of any in the perfect cell, on an atom, so that state might gain up to some tenths of an eV by relaxing.", "The charge +2 is stable by only 0.08 eV, which is within this method's error, so it may not be stable at all. In such a compound of Ti, HSE06's gap may be too wide as well as too narrow, and the levels' depths err with it.", "The remaining notes are on the crystal's structure and ground state.", "Learned potentials relaxed some other structures of this formula and put them higher, and DFT didn't calculate them, so one may still be lower."]}, "run_times": {"this_property": ["Our DFT code, r²SCAN single point (52 atoms, 3×3×3 k-mesh): 46 s on 4 vCPUs (Intel Xeon Platinum 8259CL).", "Our DFT code, HSE06 single point with band energies (52 atoms, 3×3×3 k-mesh, bands at 1 k-point): 3.3 min on 32 vCPUs (AMD EPYC).", "Our DFT code, r²SCAN single point with band energies (52 atoms, 32 k-points, bands at 4 k-points): 13 s on 16 vCPUs (AMD EPYC).", "Our DFT code, r²SCAN DFPT Γ-point phonons, permittivity and Born charges with their ground state (52 atoms, 3×3×3 k-mesh, further k-points of its own for the field's response): 6.8 min on 4 vCPUs (AMD EPYC 9R45).", "pydefect, finite-size charge corrections, 30 runs: 2 to 3 s each on 4 vCPUs (AMD EPYC), summing to 73 s.", "Its runs, timed or not, include those on the perfect crystal, and the semilocal search for the defect's structures."]}}